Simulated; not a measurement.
{"formula": "K4LaNp3S8", "space_group": "R-3m", "property": "relaxed structure and formation energy", "method": {"name": "r²SCAN+rVV10", "program": "dft", "known_error": "On compounds of Pa to Cm in our tests, with or without rVV10, it missed over 50 measured formation enthalpies by 0.07 to 0.08 eV per atom and 147 volumes by 2.2% on average."}, "notes": ["A learned potential took the relaxation's first steps, and DFT finished it. No distortion of lower symmetry was looked for, except any that an order of spins or orbitals brings, so the crystal may be unstable against one.", "The values with spin–orbit coupling rest on a further run, with no atom moved and the spins started along c. All the others leave it out. With Pa to Cm we haven't tested the coupling's effect on the formation energy against measurement, and it can differ much between functionals and between programs.", "The hull is built from a list of measured and predicted phases of these elements, in the same method. Most of those were relaxed by a learned potential and then loosely by DFT, which in a few left the potential's cell as it was.", "In our tests the cohesive energies of Th to Cm missed by up to 1 eV per atom.", "A label such as K1 counts that element's sites, in the structure's order.", "The formation energy is relative to bcc K, double hcp La, α-Np and orthorhombic S₈.", "Our list of phases has no other structure of this formula, so none was compared.", "A partly filled 5f shell has several states in r²SCAN, and a calculation can end in one that is up to 0.1 eV per atom above the lowest, with another gap and another ranking of the magnetic orders.", "The moments on neptunium are the spins alone, without the orbital moment, which opposes the spin and is usually as large or larger. The real moments on neptunium, and their order, may be quite different, or they may vanish.", "Neptunium has no stable isotope, so this crystal is radioactive.", "Its two gaps alone don't show whether spin–orbit coupling has inverted the bands.", "With spin–orbit coupling a gap in r²SCAN+rVV10 is usually too narrow, unless the bands are inverted, so it needn't be nearer the real one than the gap without.", "r²SCAN+rVV10 can choose the wrong magnetic order, or give one to a crystal that really has none."], "caution": "Some of these results are doubtful; see the notes after them.", "structure": {"cell": {"a": 8.361, "c": 21.747}, "sites": [["K", "3a", 0, 0, 0], ["K", "9e", 0.5, 0, 0], ["La", "3b", 0, 0, 0.5], ["Np", "9d", 0.5, 0, 0.5], ["S", "6c", 0, 0, 0.2353], ["S", "18h", 0.164, 0.836, 0.0967]], "relaxed_in": "r²SCAN+rVV10", "before_relaxation": {"source": "a calculated one from the Alexandria database", "space_group": "R-3m", "cell": {"a": 8.3, "c": 22.074}, "sites": [["K", "3a", 0, 0, 0], ["K", "9e", 0.5, 0, 0], ["La", "3b", 0, 0, 0.5], ["Np", "9d", 0.5, 0, 0.5], ["S", "6c", 0, 0, 0.2322], ["S", "18h", 0.1619, 0.8381, 0.0985]]}}, "values": {"formation_energy_eV_per_atom": -2.01, "energy_above_hull_meV_per_atom": 0, "cohesive_energy_eV_per_atom": 4.96, "band_gap_eV": 0.65, "density_g_per_cm3": 4.78, "volume_Å3_per_atom": 27.43, "magnetic_order": "ferromagnetic", "kind_of_order_is_decided_in_this_method": false, "net_moment_μB_per_formula_unit": 12.0, "formation_energy_with_spin_orbit_eV_per_atom": -1.973, "band_gap_with_spin_orbit_eV": 0.41, "dimensions_of_bonding": 3, "is_polar": false, "nearest_neighbours_Å": {"Np–S": 2.84, "La–S": 2.89, "K–S": 3.17}, "neighbours": {"K1": "6 S at 3.17 Å [KS₆ octahedron, angles 81 to 99°]", "K2": "6 S at 3.22 Å [KS₆ octahedron, angles 81 to 99°]", "La": "6 S at 2.89 Å [LaS₆ octahedron, angles 85 to 95°]", "Np": "6 S at 2.84 Å [NpS₆ octahedron, angles 85 to 95°]", "S1": "3 Np at 2.84 Å and 3 K at 3.22 Å", "S2": "2 Np at 2.84 Å, 1 La at 2.89 Å and 3 K (1 at 3.17 and 2 at 3.22 Å)"}, "lowest_mixture_of_other_formulas": [{"formula": "KNpS2", "space_group": "R-3m", "share_of_atoms": 0.75, "formation_energy_eV_per_atom": -1.941, "structure_is_from": "Alexandria"}, {"formula": "KLaS2", "space_group": "R-3m", "share_of_atoms": 0.25, "formation_energy_eV_per_atom": -2.205, "structure_is_from": "the Materials Project"}], "energy_above_that_mixture_meV_per_atom": -3}, "notes_on_the_results": {"notes": ["Through its 6 S, La shares edges with 6 Np. Through its 6 S, Np shares edges with 2 La and 4 Np. That count leaves out K.", "The magnetic order is undecided, since the lowest states are too close to rank with confidence.", "The gap depends on the order: in r²SCAN+rVV10 and on the same k-points, another state, with opposed spins and no net moment, has a gap that is 0.15 eV wider.", "Whether the band gap is direct is left open, since the calculated cell is nearly 4 copies of a smaller one, whose bands it folds together. r²SCAN puts the filled 5f levels of neptunium too high and the empty ones too low, so the real gap may be much wider than r²SCAN's."]}, "run_times": {"relaxation_and_ground_state": ["The learned potential PET-OMat, first guess at the structure, which DFT may not use (16 atoms): 6 s on 4 vCPUs (AMD EPYC).", "r²SCAN+rVV10 single point, 3 runs (16 atoms, spin-polarised): from 53 s (3×3×3 k-mesh, light settings) to 2.2 min (3×3×3 k-mesh) on 4 vCPUs (Intel Xeon), summing to 4.1 min.", "r²SCAN+rVV10 single point, 11 runs (spin-polarised): from 23 s (16 atoms, 4×4×4 k-mesh, light settings) to 10 min (32 atoms, 16 k-points, light settings) on 16 vCPUs (Intel Xeon), summing to 30 min.", "r²SCAN+rVV10 relaxation (16 atoms, 4×4×4 k-mesh, spin-polarised, 6 steps): 4.8 min on 16 vCPUs (Intel Xeon).", "r²SCAN+rVV10 single point with band energies, 3 runs (16 atoms, spin-polarised): from 46 s (3×3×3 k-mesh, bands at 10 k-points) to 97 s (98 k-points, bands at 3 k-points) on 16 vCPUs, summing to 3.4 min.", "r²SCAN+rVV10+SOC single point with band energies, 2 runs (16 atoms, 3×3×3 k-mesh): 19 min (bands at 10 k-points) and 22 min (with a search for the band edges over many further k-points) on 16 vCPUs (Intel Xeon).", "Together these used 21 vCPU-hours."]}}